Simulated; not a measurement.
{"formula": "KLiScCl5", "space_group": "C2/c", "property": "relaxed structure and formation energy", "method": {"name": "r²SCAN+rVV10", "program": "dft"}, "notes": ["A learned potential took the relaxation's first steps, and DFT finished it. No distortion of lower symmetry was looked for, except any that an order of spins or orbitals brings, so the crystal may be unstable against one.", "The hull is built from a list of measured and predicted phases of these elements, in the same method. Most of those were relaxed by a learned potential and then loosely by DFT, which in a few left the potential's cell as it was.", "In our tests the cohesive energies of 22 transition metals missed by 0.4 eV per atom on average, and a compound carries its elements' errors in proportion.", "A label such as Cl1 counts that element's sites, in the structure's order.", "The formation energy is relative to bcc K, bcc Li, hcp Sc (ferromagnetic in r²SCAN+rVV10, unlike the real metal; the moments lower that metal by about 40 meV per Sc atom) and Cl₂ molecules.", "Our list of phases has no other structure of this formula, so none was compared.", "The gap of a halide in r²SCAN+rVV10 is typically 25 to 35% too narrow, by our tests."], "values": {"formation_energy_eV_per_atom": -2.363, "energy_above_hull_meV_per_atom": 28, "cohesive_energy_eV_per_atom": 4.03, "band_gap_eV": 4.09, "gap_is_direct": true, "least_direct_gap_eV": 4.09, "density_g_per_cm3": 2.16, "volume_Å3_per_atom": 25.78, "magnetic_order": "none", "dimensions_of_bonding": 3, "is_polar": false, "nearest_neighbours_Å": {"Li–Cl": 2.32, "Sc–Cl": 2.48, "K–Cl": 3.06}, "neighbours": {"K": "9 Cl (5 at 3.06 to 3.15 and 4 at 3.57 to 3.89 Å) and 1 Li at 3.86 Å", "Li": "4 Cl (2 at 2.32 and 2 at 2.38 Å) [LiCl₄ tetrahedron, angles 101 to 118°]", "Sc": "6 Cl (2 at 2.48, 2 at 2.49 and 2 at 2.50 Å) [ScCl₆ octahedron, angles 86 to 94°]", "Cl1": "2 Sc at 2.50 Å (138° apart) and 1 K at 3.12 Å", "Cl2": "1 Li at 2.32 Å, 1 Sc at 2.48 Å and 2 K at 3.06 and 3.57 Å", "Cl3": "1 Li at 2.38 Å, 1 Sc at 2.49 Å and 2 K at 3.15 and 3.89 Å"}, "lowest_mixture_of_other_formulas": [{"formula": "K2LiScCl6", "space_group": "P2_1/c", "share_of_atoms": 0.625, "formation_energy_eV_per_atom": -2.398, "structure_is_from": "Alexandria"}, {"formula": "ScCl3", "space_group": "R-3", "share_of_atoms": 0.25, "formation_energy_eV_per_atom": -2.51, "structure_is_from": "the Materials Project"}, {"formula": "LiCl", "space_group": "Fm-3m", "share_of_atoms": 0.125, "formation_energy_eV_per_atom": -2.126, "structure_is_from": "the Materials Project"}], "energy_above_that_mixture_meV_per_atom": 28}, "structure": {"cell": {"a": 8.258, "b": 11.453, "c": 9.338, "beta": 110.92}, "sites": [["K", "4e", 0, 0.3502, 0.25], ["Li", "4e", 0, 0.6876, 0.25], ["Sc", "4a", 0, 0, 0], ["Cl", "4e", 0, 0.0776, 0.25], ["Cl", "8f", 0.1102, 0.1953, 0.6037], ["Cl", "8f", 0.1968, 0.4329, 0.942]], "relaxed_in": "r²SCAN+rVV10", "before_relaxation": {"source": "a calculated one from the Alexandria database", "space_group": "C2/c", "cell": {"a": 8.619, "b": 11.733, "c": 9.649, "beta": 113.45}, "sites": [["K", "4e", 0, 0.34, 0.25], ["Li", "4e", 0, 0.6921, 0.25], ["Sc", "4a", 0, 0, 0], ["Cl", "4e", 0, 0.0675, 0.25], ["Cl", "8f", 0.1005, 0.1954, 0.5981], ["Cl", "8f", 0.2012, 0.438, 0.9233]]}}, "notes_on_the_results": {"notes": ["Through its 4 Cl, Li shares corners with 4 Sc. Through its 6 Cl, Sc shares corners with 4 Li and 2 Sc (Sc–Cl–Sc 138°). That count leaves out K.", "No moments survive from a start with parallel spins.", "The band gap is direct, at Γ."], "on_the_method": {"known_error": "On compounds with a large volume per atom in our tests, it missed measured formation enthalpies by 0.06 eV per atom and volumes by 1.7% on average. Its competing phases and elements may have used any of our builds. Put on one zero, their energies agreed within 0.13 meV per atom in nine of ten, but about one magnetic run in fifty ended in another state."}}, "run_times": {"relaxation_and_ground_state": ["The learned potential PET-MAD, first guess at the structure, which DFT may not use (16 atoms): 17 s on 4 vCPUs (Intel Xeon).", "r²SCAN+rVV10 single point (16 atoms, 24 k-points, spin-polarised): 33 s on 4 vCPUs (Intel Xeon).", "r²SCAN+rVV10 single point (16 atoms, 100 k-points): 10 s on 16 vCPUs (Intel Xeon).", "r²SCAN+rVV10 relaxation (16 atoms, 24 k-points, 5 steps): 9 s on 16 vCPUs (Intel Xeon).", "r²SCAN+rVV10 single point with band energies, 2 runs (16 atoms, 24 k-points): 7 s (bands at 44 k-points) and 9 s (bands at 19 k-points) on 16 vCPUs (Intel Xeon).", "Together these used 13 vCPU-minutes."]}}